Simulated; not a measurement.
{"formula": "ZnInCl3", "space_group": "Cc", "property": "band gap", "method": {"name": "HSE06, without phonons or spin–orbit coupling, but for the values that name the coupling", "program": "dft"}, "notes": ["Coordinates of k are in the reciprocal axes of the conventional cell."], "caution": "The crystal's structure or ground state is in some doubt; see the notes after the results.", "values": {"band_gap_eV": 4.39, "gap_type": "direct", "valence_top_at": "zone-boundary point k = (0, 1, 0)", "conduction_bottom_at": "zone-boundary point k = (0, 1, 0)", "least_direct_gap_eV": 4.39, "band_gap_with_spin_orbit_eV": 4.3}, "structure": {"cell": {"a": 8.374, "b": 9.831, "c": 6.874, "beta": 102.53}, "sites": [["Zn", "4a", 0, 0.0558, 0], ["In", "4a", 0.0827, 0.3412, 0.5429], ["Cl", "4a", 0.169, 0.0351, 0.7821], ["Cl", "4a", 0.2828, 0.4143, 0.9485], ["Cl", "4a", 0.415, 0.2336, 0.5283]], "relaxed_in": "r²SCAN+rVV10", "starting_structure": "a calculated one from the Alexandria database"}, "ground_state": {"method": "r²SCAN+rVV10", "program": "dft", "energy_above_hull_meV_per_atom": 15, "band_gap_eV": 3.8, "magnetic_order": "none"}, "notes_on_the_results": {"notes": ["The gap with spin–orbit coupling is HSE06's, less the 0.09 eV that the coupling takes from the gap in r²SCAN on this structure.", "The remaining notes are on the crystal's structure and ground state.", "The crystal's relaxation began in space group P1 with 10 atoms in the primitive cell, and ended within 0.03 Å of the higher symmetry of space group Cc.", "The crystal's strongest bonds, judged by their lengths, formed layers before its relaxation, and now form a three-dimensional network."], "on_the_method": {"known_error": "In our tests on ten ionic halides to which it gave 4 to 6 eV, HSE06 was 1.1 to 2.6 eV narrower than the measured band gap."}}, "run_times": {"this_property": ["HSE06 single point with band energies (10 atoms, 3×3×3 k-mesh, bands at 11 k-points): 21 s on 16 vCPUs (Intel Xeon).", "r²SCAN single point (10 atoms, 36 k-points): 18 s on 4 vCPUs (Intel Xeon).", "r²SCAN single point (10 atoms, 168 k-points): 9 s on 16 vCPUs (Intel Xeon).", "r²SCAN single point with band energies, 2 runs (10 atoms, 36 k-points): 12 s (bands at 77 k-points) and 17 s (bands at 156 k-points) on 16 vCPUs (Intel Xeon).", "r²SCAN single point with band energies, 2 runs (10 atoms, 36 k-points, bands at 15 k-points): 19 to 20 s each on 4 vCPUs (Intel Xeon).", "r²SCAN+SOC single point with band energies (10 atoms, 36 k-points, with a search for the band edges over many further k-points): 64 s on 16 vCPUs (Intel Xeon).", "Together these used 37 vCPU-minutes.", "Of these, the runs added for a study of the band edges with spin–orbit coupling (methods run: r²SCAN, r²SCAN+SOC) used 31 vCPU-minutes.", "A calculation may also rest on runs that weren't added for it."]}}